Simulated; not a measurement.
{"formula": "Sr3CrN4", "space_group": "Pnma", "property": "electric field gradients and quadrupole couplings", "method": {"name": "r²SCAN", "program": "dft", "known_error": "In our tests on 74 crystals, 83 quadrupole couplings of various elements lay typically 10% from the measured ones, and within 25% four times in five, though small ones can be far off."}, "notes": ["The gradients are for atoms at rest. Vzz is the tensor's principal value of largest size. A coupling is the size of eQVzz/h, for the isotope's tabulated quadrupole moment Q (Stone, IAEA, INDC(NDS)-0833, 2021). A site's number counts its element's sites in the structure's order.", "The remaining notes are on the crystal's structure and ground state.", "The gap in r²SCAN is typically 20 to 30% too narrow, by our tests."], "caution": "Some of these results are doubtful; see the notes after them.", "structure": {"cell": {"a": 7.412, "b": 8.874, "c": 7.617}, "sites": [["Sr", "4c", 0.1513, 0.25, 0.0693], ["Sr", "8d", 0.0518, 0.5441, 0.2818], ["Cr", "4c", 0.2171, 0.25, 0.5127], ["N", "4c", 0.0014, 0.25, 0.4264], ["N", "4c", 0.2013, 0.25, 0.7425], ["N", "8d", 0.1709, 0.5866, 0.9513]], "relaxed_in": "r²SCAN", "starting_structure": "a calculated one from the Alexandria database"}, "values": {"sites": {"Sr1": {"Vzz_1e21_V_per_m2": 11.6, "asymmetry": 0.71, "isotope": "87Sr", "quadrupole_coupling_size_MHz": 85.8, "highest_NQR_line_MHz": 13.7}, "Sr2": {"Vzz_1e21_V_per_m2": 7.4, "asymmetry": 0.76, "isotope": "87Sr", "quadrupole_coupling_size_MHz": 54.6, "highest_NQR_line_MHz": 8.65}, "Cr": {"Vzz_1e21_V_per_m2": 1.91, "asymmetry": 0.25, "isotope": "53Cr", "quadrupole_coupling_size_MHz": 6.95, "highest_NQR_line_MHz": 3.51}, "N1": {"Vzz_1e21_V_per_m2": -1.47, "asymmetry": 0.48, "Vzz_axis": "towards a neighbouring Cr", "isotope": "14N", "quadrupole_coupling_size_MHz": 0.726, "highest_NQR_line_MHz": 0.631}, "N2": {"Vzz_1e21_V_per_m2": -0.52, "asymmetry": 0.89, "Vzz_axis": "along b", "isotope": "14N", "quadrupole_coupling_size_MHz": 0.257, "highest_NQR_line_MHz": 0.249}, "N3": {"Vzz_1e21_V_per_m2": 1.11, "asymmetry": 0.81, "Vzz_axis": "at 74° to its shortest bond (to Cr)", "isotope": "14N", "quadrupole_coupling_size_MHz": 0.548, "highest_NQR_line_MHz": 0.523}}}, "ground_state": {"method": "r²SCAN", "program": "dft", "energy_above_hull_meV_per_atom": 38, "magnetic_order": "none"}, "notes_on_the_results": {"notes": ["By Löwdin's projections, N1's p orbital along the axis of Vzz holds 1.35 electrons, and the two across it 1.36 each on average; N2's p orbital along the axis of Vzz holds 1.40 electrons, and the two across it 1.36 each on average; N3's p orbital along the axis of Vzz holds 1.35 electrons, and the two across it 1.36 each on average. These counts move charge from anions to cations, so they compare only between sites with like neighbours, and to about 0.03 electron. In our tests an imbalance of under 0.2 electron followed the gradient poorly.", "Where the asymmetry is near 1, Vzz's sign and axis say little.", "The remaining notes are on the crystal's structure and ground state.", "The crystal lies 38 meV per atom above another structure of this formula, a measured one (COD 8100364) in space group Pbca."]}, "run_times": {"this_property": ["r²SCAN single point with electric field gradients (32 atoms, 96 k-points): 18 s on 16 vCPUs (Intel Xeon).", "r²SCAN single point (32 atoms, 96 k-points): 12 s on 16 vCPUs (AMD EPYC).", "Together these used 8.0 vCPU-minutes."]}}